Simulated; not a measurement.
{"material": "amorphous Ni₆₇W₁₇Zr₁₆", "family": "amorphous metals", "design": {"base": "Ni", "second": "Zr", "second_percent": 16, "third": "W", "third_percent": 17, "fourth": null, "fourth_percent": 0}, "nominal_atomic_percent": {"Ni": 67.0, "W": 17.0, "Zr": 16.0}, "method": "One cell of this glass, which learned potentials quenched from the melt and DFT then relaxed. One cell's values scatter about the glass's. So fast a quench leaves more disorder than a real glass has, and the composition may really crystallise or unmix. VASP then calculated the cells in r²SCAN at one k-point, without spin. A cell counts as relaxed if no force is over 0.15 eV/Å. A learned potential proposes how the ions follow a strain, and directions in which it slides are pinned. That can leave one cell's modulus a fifth too high. The moduli are Voigt's averages, an upper bound. Neighbours are counted within the mean of their solid-angle shells, and their means are over the atoms. The mean bond length is over all those pairs. The check against measurements used each kind of bond's median instead, and not this mean. The formation energy is from the elements' crystals and molecules, whose runs had their own cutoff and k-meshes, with no correction.", "check_against_measurements": {"summary": "Against measurements on amorphous metals, this method's mean error, and its root-mean-square error in a change, were: density 3% high and 9% (31 cases); Young's modulus 9% low and 17% (58 cases, and 2 with no value). Over amorphous materials of all sorts, they were 1% high and 2% for 50 bond lengths, and 1% high and 13% for 53 coordination numbers. No formation energy or thermal conductivity was compared. Magnetisations were compared almost only for alloys rich in Fe, Co and Ni. The spins start parallel, so a dilute alloy can keep a moment here and really be no ferromagnet, as Co₄₅Y₅₅ did, with 0.12 T.", "properties": {"density": {"bar": "missed, with an error in a change of 9%, against a bar of 5.5% and 80% for predicting no change", "least_change_taken_as_resolved": "10%"}, "Young's modulus": {"bar": "missed, with an error in a change of 17% (20% among films), against a bar of 11% and 81% for predicting no change", "least_change_taken_as_resolved": "22%"}}}, "atoms_in_the_cell": {"Ni": 67, "W": 17, "Zr": 16}, "density_g_per_cm3": 10.665, "youngs_modulus_gpa": null, "mean_coordination": 11.88, "mean_bond_length_angstrom": 2.674, "formation_energy_ev_per_atom": -0.098, "bulk_modulus_gpa": null, "shear_modulus_gpa": null, "failures": [], "structure_from_the_learned_potential": {"cubic_cell_side_angstrom": 10.976, "positions_angstrom": {"Ni": [[3.728, 9.629, 2.081], [3.874, 4.81, 4.178], [4.512, 8.831, 4.111], [3.226, 3.431, 6.075], [0.875, 3.295, 6.794], [9.444, 2.094, 9.674], [10.695, 7.633, 7.758], [7.052, 4.425, 7.782], [0.869, 7.836, 9.719], [1.636, 5.731, 10.882], [6.208, 1.47, 2.715], [10.614, 5.462, 6.743], [5.357, 2.771, 4.445], [8.137, 6.78, 10.784], [9.497, 2.249, 1.136], [10.015, 3.739, 5.131], [5.624, 4.444, 5.937], [5.098, 9.557, 8.344], [0.366, 1.164, 10.681], [5.942, 10.285, 1.777], [2.971, 1.733, 10.459], [2.336, 9.64, 5.157], [1.992, 10.848, 0.917], [0.447, 2.064, 3.905], [9.592, 5.905, 3.881], [10.072, 1.411, 5.839], [7.053, 10.381, 9.35], [3.941, 6.353, 10.461], [4.109, 10.352, 10.699], [0.215, 1.372, 8.026], [4.669, 6.883, 8.287], [8.691, 4.802, 1.759], [8.166, 7.527, 4.993], [3.788, 5.834, 6.312], [6.898, 4.525, 3.53], [2.187, 4.705, 2.354], [2.732, 1.98, 7.953], [7.004, 3.296, 1.43], [7.009, 8.13, 8.412], [8.816, 8.785, 7.003], [5.002, 2.226, 6.877], [6.307, 0.321, 7.069], [9.33, 10.96, 10.944], [0.846, 6.605, 3.034], [2.231, 0.376, 3.284], [8.246, 0.069, 2.49], [3.241, 8.437, 9.169], [2.968, 2.564, 3.841], [1.757, 8.791, 7.331], [0.109, 9.313, 0.599], [6.373, 6.558, 6.765], [8.051, 9.095, 0.985], [8.134, 5.107, 5.718], [6.341, 5.964, 9.489], [7.089, 0.6, 4.722], [6.887, 2.184, 8.661], [10.466, 5.747, 9.352], [7.028, 9.183, 3.566], [0.248, 10.594, 4.449], [3.34, 4.139, 0.184], [5.311, 2.794, 10.721], [3.542, 10.804, 7.013], [5.544, 7.945, 2.129], [10.616, 4.202, 0.329], [10.898, 10.189, 6.816], [10.754, 4.167, 2.708], [2.735, 7.182, 4.521]], "W": [[8.573, 6.307, 7.883], [8.945, 10.142, 5.003], [5.908, 5.564, 0.98], [3.511, 6.636, 2.088], [1.526, 8.924, 2.885], [6.474, 9.158, 6.035], [3.992, 8.304, 6.47], [9.427, 3.377, 7.541], [4.628, 3.628, 2.171], [1.694, 1.094, 5.861], [9.667, 8.759, 2.92], [7.374, 2.602, 6.105], [7.792, 6.943, 2.37], [4.109, 1.069, 1.601], [2.444, 8.321, 0.43], [4.764, 0.938, 8.964], [10.711, 0.189, 2.137]], "Zr": [[5.76, 8.342, 10.662], [1.068, 3.413, 9.412], [5.686, 6.604, 4.367], [4.522, 4.148, 8.637], [10.486, 6.716, 0.944], [8.674, 2.497, 3.454], [7.103, 1.037, 0.226], [1.483, 2.54, 1.572], [8.114, 4.161, 10.231], [4.525, 0.33, 4.656], [8.78, 0.393, 7.861], [1.965, 6.19, 8.016], [0.028, 7.833, 5.33], [1.691, 10.57, 9.185], [9.343, 8.752, 9.654], [1.386, 4.783, 4.801]]}}, "structure_relaxed_by_dft": {"cubic_cell_side_angstrom": 10.987, "positions_angstrom": {"Ni": [[3.911, 9.938, 2.11], [3.855, 4.472, 4.643], [4.368, 8.843, 4.091], [2.582, 4.063, 6.78], [0.639, 2.844, 6.402], [9.354, 2.03, 9.646], [10.745, 7.498, 7.676], [6.987, 4.534, 7.714], [0.98, 7.935, 9.66], [1.705, 5.758, 10.532], [6.222, 0.847, 2.782], [10.885, 5.193, 6.856], [5.596, 2.752, 4.136], [8.252, 6.772, 10.561], [9.534, 2.154, 1.124], [9.817, 3.68, 5.026], [5.969, 4.568, 5.67], [5.338, 9.669, 8.343], [0.409, 1.274, 10.678], [6.165, 10.092, 1.255], [2.914, 1.846, 10.35], [2.327, 9.467, 5.152], [2.087, 10.92, 0.937], [0.348, 1.901, 4.032], [9.54, 5.894, 3.572], [9.755, 1.205, 5.781], [7.217, 10.184, 9.765], [4.013, 6.314, 10.5], [4.196, 10.417, 10.67], [10.937, 1.139, 8.039], [4.873, 6.942, 8.349], [8.517, 4.72, 1.589], [8.02, 7.48, 4.609], [4.155, 5.824, 6.445], [7.293, 4.759, 3.635], [1.477, 4.864, 1.714], [2.681, 1.874, 7.759], [6.521, 3.144, 1.859], [7.113, 8.048, 8.527], [8.63, 8.422, 6.803], [4.697, 2.643, 6.511], [5.923, 0.55, 6.911], [9.446, 10.975, 10.896], [0.8, 6.763, 3.001], [2.242, 0.404, 3.387], [8.326, 10.853, 2.279], [3.368, 8.585, 9.128], [2.744, 2.371, 4.863], [1.692, 8.869, 7.329], [0.22, 9.295, 0.581], [6.535, 6.768, 6.62], [8.314, 8.983, 0.724], [8.378, 5.309, 5.758], [6.294, 5.78, 9.669], [7.18, 0.544, 4.883], [6.755, 2.304, 8.575], [10.529, 5.662, 9.354], [6.791, 9.265, 3.416], [0.179, 10.368, 4.408], [3.22, 4.1, 0.177], [5.329, 2.927, 10.707], [3.512, 10.637, 7.106], [5.19, 7.889, 2.021], [10.659, 4.021, 0.232], [10.555, 9.955, 6.838], [10.475, 3.902, 2.666], [2.725, 7.011, 4.603]], "W": [[8.682, 6.176, 7.971], [8.857, 9.89, 4.85], [5.834, 5.408, 1.104], [3.261, 6.368, 2.115], [1.676, 8.977, 2.83], [6.376, 9.21, 5.967], [4.042, 8.257, 6.507], [9.385, 3.278, 7.505], [4.102, 3.812, 2.376], [1.43, 0.576, 6.059], [9.716, 8.652, 2.77], [7.336, 2.651, 6.091], [7.665, 7.0, 2.121], [4.292, 1.334, 1.448], [2.566, 8.305, 0.475], [4.691, 1.011, 8.93], [10.749, 0.148, 2.128]], "Zr": [[5.77, 8.222, 10.623], [1.024, 3.431, 9.122], [5.512, 6.593, 4.189], [4.436, 4.16, 8.69], [10.516, 6.657, 0.811], [8.519, 2.272, 3.386], [7.168, 1.22, 0.175], [1.526, 2.438, 1.761], [8.086, 4.111, 10.228], [4.478, 0.386, 4.697], [8.353, 0.243, 7.73], [2.089, 6.327, 7.98], [10.915, 7.614, 5.264], [1.688, 10.573, 9.274], [9.562, 8.842, 9.439], [1.309, 4.629, 4.449]]}}, "notes_on_the_results": {"why_null": "Values of youngs_modulus_gpa, bulk_modulus_gpa and shear_modulus_gpa that aren't known to be sound are left out."}, "run_times": ["melt and quench on the learned potential PET-MAD-S 1.6, 6 runs (100 atoms): 4,211 to 6,060 s each on 4 vCPUs (AMD EPYC, Intel Xeon).", "r²SCAN relaxation in VASP, 6 runs (100 atoms): 539 to 3,169 s each on 16 vCPUs (AMD EPYC, Intel Xeon).", "r²SCAN elastic constants in VASP, 6 runs (100 atoms): 1,121 to 2,236 s each on 16 vCPUs (AMD EPYC, Intel Xeon)."]}